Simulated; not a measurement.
{"formula": "Ba2Ga", "space_group": "I4/mmm", "property": "magnetic ground state among collinear orders", "method": {"name": "r²SCAN+rVV10", "program": "dft", "known_error": "On metals with no moment on V to Ni or in an f shell in our tests, it told rightly whether a magnet has a net moment or is an antiferromagnet in 4 of 7, gave moments to 7 of 18 that have no magnetic order, and made weak magnets' moments several times too large. Its competing phases and elements may have used any of our builds. Put on one zero, their energies agreed within 0.13 meV per atom in nine of ten, but about one magnetic run in fifty ended in another state."}, "notes": ["The moments are spins alone, and a site's is that within a sphere whose radius is about 0.4 of its atom's shortest bond.", "The polarisation is averaged over about 0.1 eV.", "This is the lowest state found from two collinear starts."], "caution": "Some of these results are doubtful; see the notes after them.", "values": {"magnetic_order": "ferromagnetic", "kind_of_order_is_decided_in_this_method": false, "net_moment_μB_per_formula_unit": 0.09, "magnetisation_T": 0.008, "site_moments_μB": {"Ga": -0.06}, "spin_polarisation_at_fermi_level_percent": 5}, "structure": {"cell": {"a": 4.142, "c": 14.921}, "sites": [["Ba", "4e", 0, 0, 0.3768], ["Ga", "2a", 0, 0, 0]], "relaxed_in": "r²SCAN+rVV10", "starting_structure": "a calculated one from the Alexandria database"}, "ground_state": {"method": "r²SCAN+rVV10", "program": "dft", "energy_above_hull_meV_per_atom": 22}, "notes_on_the_results": {"notes": ["The magnetic order is undecided, since no order with opposed spins was tried. The values are for parallel spins. DFT often gives a metal weak moments that the real one lacks, so this one's may not be real."]}}